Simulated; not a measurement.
{"formula": "K3Er2YS6", "space_group": "C2/m", "property": "effective masses", "method": {"name": "r²SCAN+rVV10 without spin–orbit coupling or phonons, as the bare bands' conductivity masses, averaged over each edge's carriers at 300 K", "program": "Our DFT code and BoltzTraP2 26.3.1", "known_error": "We have no test with 4f electrons in the core, and in our tests against HSE06 with spin–orbit coupling, r²SCAN's mean masses were 8% off for the electrons of 12 semiconductors and 13% off for the holes of nine, which were mostly too light."}, "notes": ["A carrier's mass is the harmonic mean over directions.", "The distance to the next band is the least at one k-point, among the states within 0.1 eV of the edge.", "Real 4f levels, which are left out, can lie within the gap, and then take the place of a band edge.", "Coordinates of k are in the reciprocal axes of the conventional cell.", "The remaining notes are on the crystal's structure and ground state.", "Er is calculated as trivalent, with its 4f electrons held in the core, so their moment and levels are left out. Its PAW file is pslibrary's, regenerated with an added f projector that was set by agreement with VASP.", "The gap in r²SCAN+rVV10 is usually too narrow, but the 4f levels that are left out, above all Pr's and Tb's, can really lie inside a wide gap, and make the real one narrower still."], "structure": {"cell": {"a": 6.916, "b": 11.981, "c": 7.62, "beta": 107.62}, "sites": [["K", "2a", 0, 0, 0], ["K", "4g", 0, 0.3338, 0], ["Er", "4h", 0, 0.1667, 0.5], ["Y", "2d", 0, 0.5, 0.5], ["S", "4i", 0.2316, 0, 0.7029], ["S", "8j", 0.2357, 0.332, 0.7031]], "relaxed_in": "r²SCAN+rVV10", "starting_structure": "a calculated one from the Alexandria database"}, "values": {"electron_mass_mₑ": 0.55, "electron_masses_by_direction_mₑ": {"along a": 0.49, "along b": 0.49, "normal to the ab plane": 0.71}, "electron_density_of_states_mass_mₑ": 1.4, "effective_density_of_conduction_states_at_300_K_per_cm3": 4.1e+19, "conduction_bottom_at": "zone-boundary point k = (0, 1, 0)", "distance_to_the_next_conduction_band_eV": 0.49, "hole_mass_mₑ": 0.87, "hole_masses_by_direction_mₑ": {"along a": 0.63, "along b": 0.63, "normal to the ab plane": 3.8}, "hole_density_of_states_mass_mₑ": 1.7, "effective_density_of_valence_states_at_300_K_per_cm3": 5.4e+19, "valence_top_at": "Γ", "distance_to_the_next_valence_band_eV": 0.0}, "ground_state": {"method": "r²SCAN+rVV10", "program": "our DFT code", "energy_above_hull_meV_per_atom": 0, "magnetic_order_without_4f_moments": "none"}, "notes_on_the_results": {"notes": ["Two bands meet at the valence top, to within 5 meV."]}, "run_times": {"this_property": ["Our DFT code, r²SCAN+rVV10 single point with band energies, 6 runs (12 atoms, 40 k-points): from 7 s (bands at 55 k-points) to 36 s (bands at 320 k-points) on 16 vCPUs (Intel Xeon), summing to 1.8 min.", "BoltzTraP2, band interpolation and Boltzmann transport (12 atoms, 6 bands, 718 irreducible k-points): 34 s on 4 vCPUs (AMD EPYC).", "Together these used 30 vCPU-minutes."]}}